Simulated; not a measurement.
{"formula": "BiSb3Te6", "space_group": "R-3m", "property": "point defect", "of": {"defect": "Bi on Sb's site"}, "method": {"name": "r²SCAN+rVV10 supercell at one k-point, searched from several starting structures in PBEsol, corrected for its size, and set against HSE06's band edges", "program": "VASP 6.6.1, with our DFT code for the band edges and the permittivity, and pydefect 0.10.1 for the correction", "known_error": "This sort of defect wasn't checked systematically, but donors' levels deeper than 0.1 eV were 0.4 eV from measured ones on average, and anion vacancies' 0.6 eV; formation energies were 0.5 eV off for Schottky and Frenkel pairs, nearly all in halides, and a like calculation of neutral oxygen vacancies was 0.8 eV off."}, "notes": ["An electron that might trap itself beside it wasn't sought. Only the nearest neighbours are listed, so longer bonds may be left out.", "The remaining notes are on the crystal's structure and ground state.", "The ground state's band edges weren't searched for again with spin–orbit coupling, so its gap with that may be too wide. The ground state's two gaps alone don't show whether spin–orbit coupling has inverted the bands.", "Without spin–orbit coupling, the gap in r²SCAN+rVV10 of a compound of Pb, Bi or Po can be far wider than the real one, as it is in PbTe and Bi₂Te₃.", "With spin–orbit coupling a gap in r²SCAN+rVV10 is usually too narrow, unless the bands are inverted, so it needn't be nearer the real one than the gap without."], "caution": "Some of these results are doubtful; see the notes after them.", "structure": {"cell": {"a": 8.628, "c": 31.106}, "sites": [["Bi", "6c", 0, 0, 0.3984], ["Sb", "18h", 0.1659, 0.8341, 0.9363], ["Te", "3a", 0, 0, 0], ["Te", "6c", 0, 0, 0.2162], ["Te", "9e", 0.5, 0, 0], ["Te", "18h", 0.1621, 0.8379, 0.1192]], "relaxed_in": "r²SCAN+rVV10", "starting_structure": "an ordered model of a disordered alloy, made by putting other elements into a structure from the Materials Project or the Crystallography Open Database and relaxing it with the learned potential PET-OMat"}, "values": {"host_band_gap_eV": 0.52, "stable_charges": [0], "transition_levels": [], "formation_energy_with_fermi_level_at_valence_band_top_eV": {"0": 0.0}, "formation_energy_with_fermi_level_in_mid_gap_eV": 0.0, "growth_for_these_energies": {"favours_the_defect": "most", "chemical_potentials_from_elements_at_0_K_eV": {"Bi": -0.67, "Sb": -0.33}, "in_equilibrium_with": ["solid Bi₂Te₃ from the Materials Project"]}, "opposite_growth": {"chemical_potentials_from_elements_at_0_K_eV": {"Bi": -0.39, "Sb": 0.0}, "in_equilibrium_with": ["solid Sb₂Te₃ from the Materials Project"], "adds_to_formation_energy_eV": 0.05}}, "ground_state": {"method": "r²SCAN+rVV10", "program": "our DFT code", "energy_above_hull_meV_per_atom": 0, "magnetic_order": "none"}, "notes_on_the_results": {"notes": ["Charges from +2 to −2 were calculated, in a supercell of 60 atoms whose images lie 11.5 Å apart. There, at one mean-value k-point, away from Γ, VASP relaxed 13 defect structures with PBEsol, and then, with r²SCAN+rVV10, the best at each charge that the defect held. A relaxation stops, often at its first step in the second functional, once it is predicted to gain under 4 meV more in the first or 8 meV in the second, and that gain is counted. One that runs out of steps may have up to 50 meV left. The size correction (after Kumagai and Oba) uses a static permittivity of 26 to 154 by axis, from our DFT code's perturbation theory with r²SCAN. That functional gives this crystal a direct gap of only 0.39 eV, so the permittivity is a rough one, from a coarse k-mesh that avoids the points of high symmetry.", "Aligned by the mean electrostatic potential, HSE06's valence-band top lies 0.12 eV below r²SCAN+rVV10's, and its conduction-band bottom 0.04 eV above r²SCAN+rVV10's, whose gap is 0.36 eV with the supercell's settings. These values leave out spin–orbit coupling, which narrows the ground state's gap by 0.20 eV. Unless it is said below, a deep level stays put while those edges move, so its depth changes by that edge's shift.", "The defect is neutral at every Fermi level, with no level in the gap.", "At a charge of 0, it has 6 Te at 3.07 to 3.24 Å, where Sb had 6 Te at 3.00 to 3.19 Å."]}, "run_times": {"this_property": ["Our DFT code, r²SCAN single point (20 atoms, 16 k-points): 11 s on 4 vCPUs (AMD EPYC).", "Our DFT code, r²SCAN single point (20 atoms, 108 k-points): 8 s on 16 vCPUs (AMD EPYC).", "Our DFT code, r²SCAN single point with band energies, 3 runs (20 atoms, 49 k-points): from 10 s (bands at 14 k-points) to 16 s (bands at 39 k-points) on 16 vCPUs (AMD EPYC), summing to 37 s.", "Our DFT code, r²SCAN single point with band energies (20 atoms, 36 k-points, bands at 4 k-points): 14 s on 4 vCPUs (AMD EPYC).", "Our DFT code, HSE06 single point with band energies (20 atoms, 25 k-points, bands at 5 k-points): 3.6 min on 32 vCPUs (AMD EPYC).", "Our DFT code, r²SCAN DFPT permittivity and Born charges with their ground state (20 atoms, 16 k-points): 5.5 min on 16 vCPUs (AMD EPYC).", "Our DFT code, r²SCAN DFPT Γ-point phonons with their ground state (20 atoms, 16 k-points): 32 min on 16 vCPUs (AMD EPYC).", "pydefect, finite-size charge corrections, 12 runs: 2 to 4 s each on 4 vCPUs (Intel Xeon), summing to 31 s.", "Its runs, timed or not, include those on the perfect crystal, and any on an element, but not those behind its hull of competing phases."]}}